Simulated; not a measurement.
{"material": "Ti₂Ga on BeTe(001)", "family": "metallic compounds on III–V and II–VI semiconductors", "design": {"semiconductor": "BeTe", "face": "(001)", "contact": "Ti2Ga"}, "name": "Ti₂Ga on BeTe(001)", "semiconductor": "BeTe", "semiconductor_face": "(001)", "contact": "Ti2Ga", "contact_structure": "relaxed from COD 1522382", "contact_space_group": "P6_3/mmc", "spin": "none, so any magnetic order is left out", "terminating_element": null, "segregated_element": null, "method": "Periodic cells of alternating semiconductor and contact, each with two interfaces and its own orientation of the contact, which takes the strain. The learned potential PET-MAD chose each cell's endings and arrangement. Our DFT code then relaxed all but the semiconductor's middle in r²SCAN (PAW, 480 eV). A barrier joins r²SCAN's Fermi level to the bulk's HSE06 band edges through the electrostatic potential in that middle, with spin–orbit coupling in the valence edge. It and the interface energy are means of the cell's two interfaces. The interface energy is against the bulk semiconductor and the strained contact, whose strain energy is the learned potential's, at the chemical potentials given, which are in the middle of any range that is left free, and against the pure element for any added atoms. That with no reservoir has each cell at the potentials that favour it least, of those that the two crystals allow. A relaxation has settled once its forces are under 0.12 eV/Å and the next step promises under 0.03 eV, or once they are under 0.35 eV/Å and two steps have gained under 0.03 eV.", "check_against_measurements": {"summary": "This method failed its comparison with measurements on such contacts. Against 47 published barriers of cleanly laid contacts on III–V crystals, nearly all pure metals and two on an antimony-covered face, it was 0.30 eV off (root mean square), and 0.19 eV too low on average. The difference between two contacts on one crystal was 0.22 eV off, which is worse than the 0.17 eV of predicting none, though the difference between two semiconductors under one metal did beat that. These compounds, the ordered alloys and interface energies are unchecked. So these values are this method's, and aren't known to be a real contact's.", "properties": {}}, "notes": ["every interface is clean and at 0 K; the search lets the outer 3 to 4 Å of each crystal mix, which for a reactive metal can take up most or all of the contact, as that may be only 11 Å thick", "the search is short and can miss the lowest arrangement, and the barriers have no image lowering or band bending", "the k-mesh is shifted to leave out the zone's centre, so states at a band's very edge aren't sampled; a negative barrier means that the Fermi level lies in the band, and its size is rough", "VASP supplied the band edges' small steps from the k-mesh to the true extrema, and the spin–orbit shift", "the comparison with measurements above has no II–VI crystal; in a separate one, electron barriers on ZnS, ZnTe and CdTe were nearly 0.4 eV too low"], "caution": "Some of these results are doubtful; see the notes after them.", "electron_barrier_eV": 1.91, "hole_barrier_eV": 0.5, "hse06_band_gap_eV": 2.41, "interface_energy_J_per_m2": 0.84, "interface_energy_with_no_reservoir_J_per_m2": 1.31, "values_are": "means over the cells", "cells_without_a_result": 0, "barrier_standard_error_eV": 0.19, "barrier_standard_error_is": "from these cells' scatter", "chemical_potentials_against_the_elements_eV": {"Be": -0.47, "Te": -0.47, "Ti": -0.35, "Ga": -0.69}, "cells": [{"contact_face": "(10-10)", "contact_strains_percent": [3.7, -5.7], "area_angstrom2": 96.1, "formula": "Be46Ga24Te54Ti56", "electron_barrier_eV": 2.17, "hole_barrier_eV": 0.24, "interface_energy_J_per_m2": 0.76, "rough_electron_barriers_at_the_semiconductors_upper_and_lower_faces_from_the_field_in_its_middle_eV": [2.37, 1.97], "k_mesh": [6, 2, 1], "largest_force_eV_per_angstrom": 0.053, "relaxation_settled": true, "thickest_mixed_layer_angstrom": 0.9, "contact_atoms": 80, "contact_atoms_over_3.6_angstrom_from_the_semiconductors": 52, "structure_from_the_learned_potential": {"lattice_angstrom": [[4.002, 4.002, 0.0], [-12.007, 12.007, 0.0], [-0.824, 0.664, 38.577]], "species": ["Ga", "Ga", "Ga", "Ga", "Ti", "Ti", "Ti", "Ti", "Ga", "Ti", "Ti", "Ga", "Ti", "Ti", "Ga", "Ga", "Ti", "Ti", "Ti", "Ti", "Ti", "Ti", "Ti", "Ti", "Be", "Te", "Te", "Te", "Ti", "Te", "Te", "Te", "Be", "Be", "Be", "Be", "Te", "Te", "Te", "Te", "Te", "Te", "Be", "Be", "Be", "Be", "Be", "Be", "Te", "Te", "Te", "Te", "Te", "Te", "Be", "Be", "Be", "Be", "Be", "Be", "Te", "Te", "Te", "Te", "Te", "Te", "Be", "Be", "Be", "Be", "Be", "Be", "Te", "Te", "Te", "Te", "Te", "Te", "Be", "Be", "Be", "Be", "Be", "Be", "Te", "Te", "Te", "Te", "Te", "Te", "Be", "Be", "Be", "Be", "Be", "Be", "Te", "Te", "Te", "Te", "Te", "Te", "Be", "Be", "Be", "Be", "Be", "Be", "Te", "Te", "Te", "Te", "Te", "Te", "Be", "Be", "Be", "Be", "Te", "Te", "Te", "Te", "Te", "Te", "Be", "Ti", "Ti", "Ti", "Ti", "Ti", "Ti", "Ti", "Ga", "Ga", "Ti", "Ga", "Ti", "Ti", "Ti", "Ga", "Ti", "Ti", "Ti", "Ti", "Ga", "Ga", "Ga", "Ga", "Ti", "Ti", "Ti", "Ti", "Ti", "Ti", "Ti", "Ti", "Ga", "Ga", "Ga", "Ga", "Ti", "Ti", "Ti", "Ti", "Ti", "Ti", "Ti", "Ti", "Ga", "Ga", "Ga", "Ga", "Ti", "Ti", "Ti", "Ti", "Ti", "Ti", "Ti", "Ti"], "cartesian_positions_angstrom": [[-7.608, 9.674, -16.095], [-4.478, 6.561, -16.07], [-1.588, 3.693, -15.943], [-10.489, 12.613, -15.896], [-5.658, 11.718, -15.982], [-2.442, 8.54, -15.997], [-8.42, 14.571, -15.769], [0.389, 5.736, -15.751], [-4.061, 10.124, -14.918], [-6.082, 8.129, -14.834], [-0.079, 2.126, -14.576], [1.982, 4.151, -14.473], [-8.979, 11.081, -14.434], [-3.068, 5.155, -14.402], [-1.111, 7.198, -14.224], [-6.975, 13.057, -14.184], [-3.772, 7.87, -13.523], [-5.791, 5.837, -13.491], [-4.388, 12.343, -13.455], [-6.344, 10.399, -13.433], [-9.667, 13.734, -13.34], [-11.552, 11.743, -13.312], [-0.45, 4.495, -13.313], [-2.489, 2.599, -13.264], [-8.106, 12.048, -12.31], [-0.01, 2.072, -11.624], [-4.019, 10.058, -11.691], [-3.775, 5.91, -11.626], [-5.95, 7.988, -11.363], [-8.035, 9.929, -11.212], [0.029, 5.937, -11.05], [-8.007, 14.105, -11.05], [1.95, 2.071, -9.804], [-1.955, 1.99, -9.803], [-2.041, 6.026, -9.722], [-5.962, 13.98, -9.612], [-5.973, 7.959, -8.641], [-2.043, 8.081, -8.571], [-5.977, 11.911, -8.519], [-2.007, 3.974, -8.442], [-10.009, 12.075, -8.434], [2.006, 4.023, -8.415], [-7.969, 7.989, -7.163], [-4.001, 7.995, -7.156], [-0.116, 7.99, -7.096], [-7.906, 12.023, -7.063], [-0.024, 4.035, -7.017], [-7.988, 16.001, -7.005], [-7.994, 9.995, -5.681], [-7.998, 14.008, -5.635], [-4.011, 6.0, -5.68], [-3.998, 9.999, -5.685], [0.0, 2.011, -5.646], [-0.008, 6.015, -5.64], [-2.001, 10.006, -4.245], [-6.004, 10.006, -4.245], [2.001, 6.004, -4.245], [-2.001, 6.004, -4.245], [-6.004, 14.008, -4.245], [2.001, 2.001, -4.245], [-6.004, 8.005, -2.83], [-6.004, 12.007, -2.83], [-2.001, 4.002, -2.83], [-2.001, 8.005, -2.83], [-10.006, 12.007, -2.83], [2.001, 4.002, -2.83], [0.0, 8.005, -1.415], [-4.002, 8.005, -1.415], [4.002, 4.002, -1.415], [0.0, 4.002, -1.415], [-4.002, 12.007, -1.415], [-8.005, 12.007, -1.415], [-4.002, 6.004, 0.0], [-4.002, 10.006, 0.0], [0.0, 2.001, 0.0], [0.0, 6.004, 0.0], [-8.005, 10.006, 0.0], [-8.005, 14.008, 0.0], [2.001, 6.004, 1.415], [-2.001, 6.004, 1.415], [-6.004, 14.008, 1.415], [2.001, 2.001, 1.415], [-2.001, 10.006, 1.415], [-6.004, 10.006, 1.415], [-2.001, 4.002, 2.83], [-2.001, 8.005, 2.83], [-10.006, 12.007, 2.83], [2.001, 4.002, 2.83], [-6.004, 8.005, 2.83], [-6.004, 12.007, 2.83], [4.002, 4.002, 4.245], [0.0, 4.002, 4.245], [-4.002, 12.007, 4.245], [-8.005, 12.007, 4.245], [0.0, 8.005, 4.245], [-4.002, 8.005, 4.245], [0.001, 1.993, 5.657], [-0.029, 5.995, 5.655], [-8.005, 10.014, 5.667], [-7.998, 14.008, 5.664], [-4.002, 5.992, 5.646], [-3.986, 10.016, 5.647], [-5.99, 5.994, 7.042], [-5.977, 10.121, 7.054], [1.976, 5.969, 7.083], [-9.986, 13.996, 7.113], [-2.028, 5.888, 7.092], [-10.025, 10.036, 7.133], [-2.039, 7.973, 8.46], [-5.94, 8.046, 8.433], [1.851, 3.982, 8.521], [-9.876, 12.013, 8.592], [-1.96, 3.92, 8.534], [-6.086, 12.025, 8.561], [-0.028, 0.44, 9.263], [-8.016, 8.391, 9.49], [0.016, 7.96, 9.716], [-4.003, 8.024, 9.883], [-4.039, 5.942, 11.078], [-0.149, 1.975, 11.2], [-7.816, 9.814, 11.359], [-0.301, 6.246, 11.792], [-3.73, 9.593, 11.876], [-7.952, 13.689, 12.229], [3.163, 3.943, 12.315], [-9.658, 11.322, 12.828], [0.192, 3.865, 13.279], [-2.737, 6.712, 13.372], [2.028, 5.863, 13.351], [-0.851, 8.701, 13.387], [-4.084, 11.93, 13.446], [-6.048, 9.955, 13.477], [0.588, 1.135, 14.042], [-5.425, 7.3, 14.339], [-6.701, 12.61, 14.537], [-2.297, 4.266, 14.564], [2.749, 3.0, 14.502], [-3.421, 9.297, 14.646], [-0.328, 6.244, 14.659], [-8.425, 10.304, 14.812], [-0.633, 2.647, 15.787], [-10.015, 11.954, 15.884], [-3.901, 5.839, 15.848], [-6.817, 8.723, 15.959], [-5.007, 10.923, 15.911], [1.289, 4.673, 15.952], [-1.86, 7.798, 15.991], [-7.926, 13.865, 16.319], [-2.36, 10.251, 17.294], [-5.415, 13.346, 17.327], [3.627, 4.3, 17.431], [0.735, 7.256, 17.144], [-4.333, 8.279, 17.294], [-7.43, 11.33, 17.309], [1.648, 2.317, 17.443], [-1.318, 5.224, 17.185], [-3.794, 5.72, 18.483], [-6.863, 8.78, 18.557], [-9.912, 11.842, 18.603], [-0.86, 2.801, 18.457], [-1.751, 7.687, 18.599], [-4.863, 10.78, 18.547], [-7.905, 13.835, 18.816], [1.104, 4.846, 18.649], [-5.311, 7.23, 19.898], [-8.383, 10.302, 19.931], [0.57, 1.378, 20.053], [-2.307, 4.244, 19.972], [-3.317, 9.242, 19.93], [-6.342, 12.26, 20.0], [2.574, 3.372, 20.158], [-0.334, 6.267, 20.186], [-3.845, 11.746, 21.189], [-6.874, 14.867, 21.282], [2.117, 5.804, 21.451], [-0.818, 8.774, 21.269], [-5.826, 9.757, 21.194], [-8.929, 12.814, 21.299], [0.148, 3.835, 21.491], [-2.84, 6.756, 21.275]]}, "structure_relaxed_in_r2scan": {"lattice_angstrom": [[4.002, 4.002, 0.0], [-12.007, 12.007, 0.0], [-0.812, 0.656, 38.54]], "species": ["Ga", "Ga", "Ga", "Ga", "Ti", "Ti", "Ti", "Ti", "Ga", "Ti", "Ti", "Ga", "Ti", "Ti", "Ga", "Ga", "Ti", "Ti", "Ti", "Ti", "Ti", "Ti", "Ti", "Ti", "Be", "Te", "Te", "Te", "Ti", "Te", "Te", "Te", "Be", "Be", "Be", "Be", "Te", "Te", "Te", "Te", "Te", "Te", "Be", "Be", "Be", "Be", "Be", "Be", "Te", "Te", "Te", "Te", "Te", "Te", "Be", "Be", "Be", "Be", "Be", "Be", "Te", "Te", "Te", "Te", "Te", "Te", "Be", "Be", "Be", "Be", "Be", "Be", "Te", "Te", "Te", "Te", "Te", "Te", "Be", "Be", "Be", "Be", "Be", "Be", "Te", "Te", "Te", "Te", "Te", "Te", "Be", "Be", "Be", "Be", "Be", "Be", "Te", "Te", "Te", "Te", "Te", "Te", "Be", "Be", "Be", "Be", "Be", "Be", "Te", "Te", "Te", "Te", "Te", "Te", "Be", "Be", "Be", "Be", "Te", "Te", "Te", "Te", "Te", "Te", "Be", "Ti", "Ti", "Ti", "Ti", "Ti", "Ti", "Ti", "Ga", "Ga", "Ti", "Ga", "Ti", "Ti", "Ti", "Ga", "Ti", "Ti", "Ti", "Ti", "Ga", "Ga", "Ga", "Ga", "Ti", "Ti", "Ti", "Ti", "Ti", "Ti", "Ti", "Ti", "Ga", "Ga", "Ga", "Ga", "Ti", "Ti", "Ti", "Ti", "Ti", "Ti", "Ti", "Ti", "Ga", "Ga", "Ga", "Ga", "Ti", "Ti", "Ti", "Ti", "Ti", "Ti", "Ti", "Ti"], "cartesian_positions_angstrom": [[-7.57, 9.652, -16.036], [-4.529, 6.613, -16.046], [-1.623, 3.705, -15.925], [-10.547, 12.649, -15.902], [-5.668, 11.747, -15.95], [-2.434, 8.538, -15.975], [-8.42, 14.55, -15.768], [0.287, 5.808, -15.752], [-4.069, 10.138, -14.879], [-6.079, 8.121, -14.665], [-0.121, 2.138, -14.537], [1.932, 4.167, -14.517], [-9.04, 11.102, -14.526], [-3.109, 5.191, -14.418], [-1.149, 7.218, -14.1], [-7.0, 13.058, -14.115], [-3.771, 7.948, -13.427], [-5.89, 5.827, -13.386], [-4.396, 12.344, -13.383], [-6.32, 10.425, -13.382], [-9.678, 13.706, -13.409], [-11.55, 11.746, -13.358], [-0.516, 4.496, -13.34], [-2.517, 2.661, -13.312], [-8.244, 11.946, -12.319], [-0.026, 2.064, -11.616], [-4.059, 10.094, -11.52], [-3.828, 5.92, -11.565], [-5.951, 7.98, -11.413], [-7.906, 9.925, -11.075], [0.041, 5.988, -11.067], [-8.043, 14.055, -11.095], [1.948, 2.062, -9.803], [-1.964, 1.977, -9.795], [-2.005, 6.038, -9.731], [-5.988, 13.96, -9.652], [-5.951, 7.895, -8.619], [-2.017, 8.084, -8.544], [-5.982, 11.915, -8.494], [-1.996, 3.986, -8.454], [-10.025, 12.05, -8.451], [2.005, 4.012, -8.412], [-7.964, 7.983, -7.152], [-3.981, 7.988, -7.144], [-0.087, 7.991, -7.082], [-7.924, 12.015, -7.056], [-0.022, 4.027, -7.015], [-7.992, 15.996, -7.005], [-7.992, 9.989, -5.682], [-8.002, 14.0, -5.638], [-4.008, 5.999, -5.675], [-3.998, 9.994, -5.687], [-0.001, 2.006, -5.646], [-0.003, 6.015, -5.642], [-2.001, 10.006, -4.245], [-6.004, 10.006, -4.245], [2.001, 6.004, -4.245], [-2.001, 6.004, -4.245], [-6.004, 14.008, -4.245], [2.001, 2.001, -4.245], [-6.004, 8.005, -2.83], [-6.004, 12.007, -2.83], [-2.001, 4.002, -2.83], [-2.001, 8.005, -2.83], [-10.006, 12.007, -2.83], [2.001, 4.002, -2.83], [0.0, 8.005, -1.415], [-4.002, 8.005, -1.415], [4.002, 4.002, -1.415], [0.0, 4.002, -1.415], [-4.002, 12.007, -1.415], [-8.005, 12.007, -1.415], [-4.002, 6.004, 0.0], [-4.002, 10.006, 0.0], [0.0, 2.001, 0.0], [0.0, 6.004, 0.0], [-8.005, 10.006, 0.0], [-8.005, 14.008, 0.0], [2.001, 6.004, 1.415], [-2.001, 6.004, 1.415], [-6.004, 14.008, 1.415], [2.001, 2.001, 1.415], [-2.001, 10.006, 1.415], [-6.004, 10.006, 1.415], [-2.001, 4.002, 2.83], [-2.001, 8.005, 2.83], [-10.006, 12.007, 2.83], [2.001, 4.002, 2.83], [-6.004, 8.005, 2.83], [-6.004, 12.007, 2.83], [4.002, 4.002, 4.245], [0.0, 4.002, 4.245], [-4.002, 12.007, 4.245], [-8.005, 12.007, 4.245], [0.0, 8.005, 4.245], [-4.002, 8.005, 4.245], [-0.001, 1.995, 5.652], [-0.021, 5.993, 5.656], [-7.998, 10.016, 5.664], [-7.992, 14.007, 5.657], [-3.996, 5.992, 5.652], [-3.979, 10.013, 5.649], [-5.982, 5.985, 7.041], [-5.969, 10.123, 7.042], [1.981, 5.96, 7.069], [-9.984, 13.997, 7.082], [-2.018, 5.884, 7.085], [-10.012, 10.034, 7.107], [-2.024, 7.96, 8.47], [-5.922, 8.04, 8.425], [1.853, 3.973, 8.508], [-9.875, 12.011, 8.557], [-1.952, 3.914, 8.519], [-6.067, 12.026, 8.548], [-0.022, 0.403, 9.217], [-7.991, 8.374, 9.477], [0.032, 7.956, 9.711], [-3.99, 7.998, 9.88], [-4.023, 5.93, 11.07], [-0.172, 1.954, 11.228], [-7.793, 9.789, 11.369], [-0.292, 6.226, 11.813], [-3.71, 9.614, 11.852], [-7.95, 13.701, 12.255], [3.152, 3.934, 12.354], [-9.631, 11.296, 12.868], [0.197, 3.858, 13.36], [-2.768, 6.773, 13.381], [2.013, 5.849, 13.419], [-0.906, 8.739, 13.384], [-4.089, 11.952, 13.475], [-6.019, 9.998, 13.498], [0.598, 1.162, 14.038], [-5.424, 7.333, 14.367], [-6.658, 12.648, 14.537], [-2.313, 4.277, 14.589], [2.745, 3.042, 14.545], [-3.441, 9.354, 14.635], [-0.344, 6.268, 14.647], [-8.416, 10.353, 14.86], [-0.648, 2.626, 15.801], [-10.049, 11.977, 15.905], [-3.931, 5.847, 15.862], [-6.816, 8.741, 15.96], [-5.017, 10.954, 15.934], [1.251, 4.682, 15.958], [-1.881, 7.811, 15.969], [-7.926, 13.848, 16.315], [-2.401, 10.275, 17.289], [-5.42, 13.372, 17.35], [3.609, 4.283, 17.448], [0.708, 7.276, 17.202], [-4.344, 8.321, 17.29], [-7.439, 11.349, 17.347], [1.664, 2.322, 17.473], [-1.354, 5.244, 17.232], [-3.835, 5.757, 18.496], [-6.885, 8.811, 18.547], [-9.905, 11.845, 18.599], [-0.867, 2.806, 18.465], [-1.798, 7.736, 18.571], [-4.88, 10.801, 18.542], [-7.886, 13.84, 18.828], [1.09, 4.846, 18.645], [-5.356, 7.274, 19.89], [-8.383, 10.314, 19.945], [0.564, 1.371, 20.033], [-2.337, 4.257, 19.956], [-3.354, 9.273, 19.929], [-6.342, 12.268, 20.018], [2.562, 3.367, 20.136], [-0.369, 6.29, 20.13], [-3.851, 11.765, 21.186], [-6.843, 14.889, 21.265], [2.08, 5.809, 21.386], [-0.822, 8.828, 21.197], [-5.844, 9.777, 21.199], [-8.94, 12.79, 21.292], [0.122, 3.853, 21.429], [-2.9, 6.75, 21.207]]}}, {"contact_face": "(10-10)", "contact_strains_percent": [3.1, -5.1], "area_angstrom2": 96.1, "formula": "Be46Ga24Te54Ti55", "electron_barrier_eV": 2.02, "hole_barrier_eV": 0.39, "interface_energy_J_per_m2": 1.0, "rough_electron_barriers_at_the_semiconductors_upper_and_lower_faces_from_the_field_in_its_middle_eV": [1.65, 2.39], "k_mesh": [4, 4, 1], "largest_force_eV_per_angstrom": 0.113, "relaxation_settled": true, "thickest_mixed_layer_angstrom": 1.9, "contact_atoms": 79, "contact_atoms_over_3.6_angstrom_from_the_semiconductors": 48, "structure_from_the_learned_potential": {"lattice_angstrom": [[4.002, 8.005, 0.0], [-8.005, 8.005, 0.0], [-3.126, 0.807, 38.251]], "species": ["Ga", "Ti", "Ga", "Ga", "Ga", "Ti", "Ti", "Ti", "Ti", "Ga", "Ti", "Ga", "Ti", "Ti", "Ga", "Ga", "Ti", "Ti", "Ti", "Ti", "Ti", "Ti", "Ti", "Be", "Ti", "Te", "Te", "Te", "Te", "Te", "Te", "Be", "Be", "Be", "Te", "Te", "Te", "Te", "Te", "Te", "Be", "Be", "Be", "Be", "Be", "Be", "Te", "Te", "Te", "Te", "Te", "Te", "Be", "Be", "Be", "Be", "Be", "Be", "Te", "Te", "Te", "Te", "Te", "Te", "Be", "Be", "Be", "Be", "Be", "Be", "Te", "Te", "Te", "Te", "Te", "Te", "Be", "Be", "Be", "Be", "Be", "Be", "Te", "Te", "Te", "Te", "Te", "Te", "Be", "Be", "Be", "Be", "Be", "Be", "Te", "Te", "Te", "Te", "Te", "Te", "Be", "Be", "Be", "Be", "Be", "Be", "Te", "Te", "Te", "Te", "Te", "Te", "Be", "Be", "Be", "Be", "Be", "Te", "Te", "Te", "Te", "Te", "Te", "Ti", "Ti", "Ti", "Ti", "Ti", "Ti", "Ti", "Be", "Ti", "Ga", "Ti", "Ga", "Ga", "Ga", "Ti", "Ti", "Ti", "Ti", "Ga", "Ti", "Ga", "Ga", "Ti", "Ga", "Ti", "Ti", "Ti", "Ti", "Ti", "Ti", "Ti", "Ti", "Ti", "Ti", "Ti", "Ti", "Ga", "Ga", "Ga", "Ga", "Ga", "Ga", "Ga", "Ga", "Ti", "Ti", "Ti", "Ti", "Ti", "Ti", "Ti", "Ti", "Ti", "Ti", "Ti", "Ti"], "cartesian_positions_angstrom": [[-2.627, 5.884, -16.03], [1.977, 8.919, -15.976], [-0.612, 9.818, -15.919], [-7.532, 7.911, -15.902], [-5.611, 11.915, -15.876], [-0.141, 4.921, -15.882], [-3.123, 10.895, -15.774], [-5.155, 6.757, -15.717], [-3.483, 3.833, -14.731], [1.162, 6.9, -14.746], [-4.355, 13.833, -14.643], [-1.06, 2.869, -14.557], [-1.366, 7.678, -14.601], [-6.556, 9.906, -14.546], [-4.055, 8.774, -14.449], [-1.937, 12.716, -14.208], [0.727, 9.439, -13.48], [-3.465, 6.213, -13.353], [3.179, 8.326, -13.308], [1.072, 4.651, -13.292], [-1.924, 10.08, -13.265], [-4.393, 11.408, -13.216], [-6.374, 7.386, -13.178], [-0.318, 11.978, -12.477], [-1.821, 3.611, -12.046], [-0.951, 6.293, -12.03], [-4.681, 13.907, -11.884], [0.685, 2.205, -11.759], [-3.721, 9.898, -11.08], [-4.708, 5.993, -11.004], [0.018, 10.054, -11.007], [-2.38, 6.128, -9.9], [-5.82, 10.06, -9.647], [-1.955, 10.068, -9.443], [-1.93, 4.015, -8.76], [2.057, 4.151, -8.519], [1.985, 7.97, -8.593], [-6.05, 8.031, -8.468], [-2.004, 7.954, -8.366], [-2.037, 12.108, -8.349], [0.049, 4.03, -7.174], [-3.961, 3.979, -7.155], [3.878, 8.041, -7.135], [0.154, 7.956, -7.087], [-4.089, 8.014, -7.038], [-4.044, 12.016, -7.004], [-0.02, 2.037, -5.681], [0.004, 5.977, -5.651], [0.025, 10.0, -5.678], [-3.987, 5.979, -5.664], [-4.011, 10.001, -5.615], [-4.01, 14.046, -5.631], [-2.001, 14.008, -4.245], [-6.004, 10.006, -4.245], [2.001, 6.004, -4.245], [-2.001, 2.001, -4.245], [-2.001, 6.004, -4.245], [-2.001, 10.006, -4.245], [-6.004, 8.005, -2.83], [-6.004, 12.007, -2.83], [2.001, 8.005, -2.83], [-2.001, 4.002, -2.83], [-2.001, 8.005, -2.83], [-2.001, 12.007, -2.83], [-4.002, 4.002, -1.415], [-4.002, 8.005, -1.415], [-4.002, 12.007, -1.415], [0.0, 0.0, -1.415], [0.0, 4.002, -1.415], [0.0, 8.005, -1.415], [-4.002, 6.004, 0.0], [-4.002, 10.006, 0.0], [-4.002, 14.008, 0.0], [0.0, 2.001, 0.0], [0.0, 6.004, 0.0], [0.0, 10.006, 0.0], [-2.001, 2.001, 1.415], [-2.001, 6.004, 1.415], [-2.001, 10.006, 1.415], [-6.004, 6.004, 1.415], [-6.004, 10.006, 1.415], [2.001, 6.004, 1.415], [-2.001, 4.002, 2.83], [-2.001, 8.005, 2.83], [-2.001, 12.007, 2.83], [-6.004, 8.005, 2.83], [-6.004, 12.007, 2.83], [2.001, 8.005, 2.83], [0.0, 0.0, 4.245], [0.0, 4.002, 4.245], [0.0, 8.005, 4.245], [-4.002, 4.002, 4.245], [-4.002, 8.005, 4.245], [-4.002, 12.007, 4.245], [0.003, 2.005, 5.676], [-0.028, 5.998, 5.665], [-0.0, 10.015, 5.685], [-4.006, 5.991, 5.669], [-3.986, 9.998, 5.647], [-4.003, 14.015, 5.639], [1.991, 6.036, 7.012], [-5.971, 9.963, 7.046], [-2.02, 13.894, 7.075], [-1.996, 2.055, 7.107], [-2.019, 5.961, 7.11], [-2.021, 10.118, 7.11], [-5.881, 12.029, 8.373], [-2.029, 8.031, 8.452], [-6.026, 7.907, 8.458], [1.992, 8.034, 8.497], [-2.079, 3.997, 8.601], [-1.921, 12.028, 8.603], [0.079, 3.952, 9.555], [-4.02, 8.01, 9.82], [-0.065, 8.047, 9.819], [-4.003, 15.828, 9.894], [-3.949, 12.111, 9.887], [0.25, 5.952, 10.971], [0.058, 2.007, 11.036], [-4.217, 10.004, 11.128], [-3.715, 6.074, 11.527], [-3.924, 14.025, 11.628], [-0.463, 9.846, 11.805], [-1.788, 4.18, 11.845], [-1.415, 12.225, 13.025], [-1.03, 7.149, 13.154], [-3.378, 8.352, 13.169], [-5.995, 9.348, 13.205], [1.663, 6.039, 13.322], [-0.539, 2.168, 13.572], [0.916, 10.971, 13.623], [-3.124, 5.519, 14.279], [1.396, 8.581, 14.34], [-4.048, 15.492, 14.369], [-3.672, 10.782, 14.346], [-5.518, 6.738, 14.398], [-0.609, 4.704, 14.362], [-1.22, 9.681, 14.519], [-6.184, 11.638, 14.742], [-2.71, 12.753, 15.664], [-4.666, 8.774, 15.714], [-2.239, 7.617, 15.697], [0.277, 6.704, 15.737], [-0.272, 11.72, 15.788], [-7.238, 9.565, 15.831], [-1.81, 2.688, 15.838], [2.793, 5.729, 15.879], [-4.909, 11.212, 17.159], [-6.931, 7.152, 17.084], [0.063, 9.184, 17.098], [-1.965, 5.171, 17.071], [0.509, 4.135, 17.104], [2.612, 8.204, 17.083], [-2.431, 10.176, 17.088], [-4.406, 6.187, 17.079], [-7.172, 9.655, 18.45], [-5.183, 13.691, 18.462], [-2.17, 7.664, 18.338], [-0.164, 11.681, 18.396], [-4.67, 8.683, 18.374], [-2.677, 12.677, 18.343], [0.331, 6.677, 18.378], [-1.669, 2.677, 18.436], [-6.192, 11.666, 19.792], [-4.178, 15.689, 19.82], [-1.178, 9.667, 19.672], [-3.175, 5.687, 19.717], [-3.668, 10.683, 19.71], [-5.687, 6.679, 19.666], [1.326, 8.678, 19.729], [-0.669, 4.679, 19.734], [-3.955, 13.147, 21.008], [-5.923, 9.189, 21.091], [-2.887, 3.204, 21.053], [-0.906, 7.177, 20.952], [1.569, 6.18, 21.014], [-0.43, 2.173, 21.08], [-1.411, 12.193, 20.956], [-3.421, 8.173, 20.996]]}, "structure_relaxed_in_r2scan": {"lattice_angstrom": [[4.002, 8.005, 0.0], [-8.005, 8.005, 0.0], [-3.12, 0.809, 38.233]], "species": ["Ga", "Ti", "Ga", "Ga", "Ga", "Ti", "Ti", "Ti", "Ti", "Ga", "Ti", "Ga", "Ti", "Ti", "Ga", "Ga", "Ti", "Ti", "Ti", "Ti", "Ti", "Ti", "Ti", "Be", "Ti", "Te", "Te", "Te", "Te", "Te", "Te", "Be", "Be", "Be", "Te", "Te", "Te", "Te", "Te", "Te", "Be", "Be", "Be", "Be", "Be", "Be", "Te", "Te", "Te", "Te", "Te", "Te", "Be", "Be", "Be", "Be", "Be", "Be", "Te", "Te", "Te", "Te", "Te", "Te", "Be", "Be", "Be", "Be", "Be", "Be", "Te", "Te", "Te", "Te", "Te", "Te", "Be", "Be", "Be", "Be", "Be", "Be", "Te", "Te", "Te", "Te", "Te", "Te", "Be", "Be", "Be", "Be", "Be", "Be", "Te", "Te", "Te", "Te", "Te", "Te", "Be", "Be", "Be", "Be", "Be", "Be", "Te", "Te", "Te", "Te", "Te", "Te", "Be", "Be", "Be", "Be", "Be", "Te", "Te", "Te", "Te", "Te", "Te", "Ti", "Ti", "Ti", "Ti", "Ti", "Ti", "Ti", "Be", "Ti", "Ga", "Ti", "Ga", "Ga", "Ga", "Ti", "Ti", "Ti", "Ti", "Ga", "Ti", "Ga", "Ga", "Ti", "Ga", "Ti", "Ti", "Ti", "Ti", "Ti", "Ti", "Ti", "Ti", "Ti", "Ti", "Ti", "Ti", "Ga", "Ga", "Ga", "Ga", "Ga", "Ga", "Ga", "Ga", "Ti", "Ti", "Ti", "Ti", "Ti", "Ti", "Ti", "Ti", "Ti", "Ti", "Ti", "Ti"], "cartesian_positions_angstrom": [[-2.635, 5.874, -15.999], [2.0, 8.917, -15.979], [-0.622, 9.812, -15.899], [-7.516, 7.903, -15.898], [-5.633, 11.919, -15.883], [-0.178, 4.898, -15.878], [-3.128, 10.908, -15.789], [-5.153, 6.726, -15.738], [-3.522, 3.837, -14.699], [1.161, 6.875, -14.803], [-4.361, 13.818, -14.636], [-1.101, 2.87, -14.536], [-1.35, 7.635, -14.56], [-6.579, 9.922, -14.533], [-4.06, 8.772, -14.496], [-1.958, 12.714, -14.206], [0.724, 9.378, -13.487], [-3.494, 6.265, -13.293], [3.18, 8.323, -13.347], [1.016, 4.687, -13.296], [-1.875, 10.066, -13.295], [-4.473, 11.322, -13.266], [-6.385, 7.395, -13.222], [-0.292, 12.018, -12.435], [-1.725, 3.604, -11.985], [-0.969, 6.309, -12.007], [-4.711, 13.895, -11.891], [0.727, 2.181, -11.783], [-3.65, 9.908, -11.087], [-4.813, 6.022, -11.003], [0.058, 10.057, -11.007], [-2.441, 6.127, -9.926], [-5.749, 10.089, -9.716], [-1.928, 10.079, -9.447], [-1.947, 4.026, -8.76], [2.069, 4.165, -8.497], [1.993, 7.853, -8.559], [-6.04, 8.099, -8.452], [-2.014, 7.952, -8.381], [-2.017, 12.105, -8.321], [0.039, 4.041, -7.178], [-3.966, 3.987, -7.114], [3.913, 8.034, -7.11], [0.115, 7.93, -7.075], [-4.072, 8.029, -7.026], [-4.02, 12.027, -6.993], [-0.028, 2.045, -5.695], [-0.002, 5.966, -5.648], [0.033, 9.985, -5.685], [-3.984, 5.99, -5.659], [-4.012, 10.014, -5.61], [-4.004, 14.048, -5.628], [-2.001, 14.008, -4.245], [-6.004, 10.006, -4.245], [2.001, 6.004, -4.245], [-2.001, 2.001, -4.245], [-2.001, 6.004, -4.245], [-2.001, 10.006, -4.245], [-6.004, 8.005, -2.83], [-6.004, 12.007, -2.83], [2.001, 8.005, -2.83], [-2.001, 4.002, -2.83], [-2.001, 8.005, -2.83], [-2.001, 12.007, -2.83], [-4.002, 4.002, -1.415], [-4.002, 8.005, -1.415], [-4.002, 12.007, -1.415], [0.0, 0.0, -1.415], [0.0, 4.002, -1.415], [0.0, 8.005, -1.415], [-4.002, 6.004, 0.0], [-4.002, 10.006, 0.0], [-4.002, 14.008, 0.0], [0.0, 2.001, 0.0], [0.0, 6.004, 0.0], [0.0, 10.006, 0.0], [-2.001, 2.001, 1.415], [-2.001, 6.004, 1.415], [-2.001, 10.006, 1.415], [-6.004, 6.004, 1.415], [-6.004, 10.006, 1.415], [2.001, 6.004, 1.415], [-2.001, 4.002, 2.83], [-2.001, 8.005, 2.83], [-2.001, 12.007, 2.83], [-6.004, 8.005, 2.83], [-6.004, 12.007, 2.83], [2.001, 8.005, 2.83], [0.0, 0.0, 4.245], [0.0, 4.002, 4.245], [0.0, 8.005, 4.245], [-4.002, 4.002, 4.245], [-4.002, 8.005, 4.245], [-4.002, 12.007, 4.245], [0.001, 2.004, 5.677], [-0.027, 6.001, 5.665], [-0.003, 10.017, 5.69], [-4.008, 5.99, 5.673], [-3.988, 9.996, 5.651], [-4.002, 14.016, 5.636], [1.995, 6.028, 7.001], [-5.976, 9.958, 7.044], [-2.023, 13.896, 7.07], [-1.992, 2.05, 7.101], [-2.017, 5.961, 7.107], [-2.025, 10.108, 7.105], [-5.894, 12.03, 8.375], [-2.028, 8.029, 8.464], [-6.026, 7.901, 8.457], [1.997, 8.022, 8.487], [-2.07, 3.997, 8.602], [-1.937, 12.023, 8.593], [0.086, 3.946, 9.57], [-4.027, 8.006, 9.821], [-0.044, 7.968, 9.781], [-4.005, 15.848, 9.888], [-3.96, 12.077, 9.862], [0.21, 5.941, 11.027], [0.091, 2.012, 11.051], [-4.216, 9.983, 11.13], [-3.723, 6.085, 11.553], [-3.921, 14.027, 11.606], [-0.356, 9.954, 11.835], [-1.876, 4.109, 11.818], [-1.423, 12.257, 13.08], [-1.047, 7.156, 13.187], [-3.341, 8.369, 13.191], [-5.993, 9.372, 13.233], [1.716, 6.082, 13.33], [-0.542, 2.126, 13.584], [0.903, 10.998, 13.7], [-3.081, 5.572, 14.28], [1.398, 8.566, 14.389], [-3.981, 15.468, 14.266], [-3.678, 10.77, 14.374], [-5.491, 6.733, 14.477], [-0.623, 4.662, 14.306], [-1.23, 9.7, 14.507], [-6.169, 11.673, 14.713], [-2.711, 12.748, 15.687], [-4.661, 8.763, 15.759], [-2.225, 7.636, 15.722], [0.267, 6.646, 15.719], [-0.252, 11.74, 15.778], [-7.224, 9.568, 15.825], [-1.8, 2.694, 15.84], [2.826, 5.756, 15.86], [-4.896, 11.206, 17.12], [-6.924, 7.154, 17.104], [0.063, 9.17, 17.083], [-1.965, 5.171, 17.069], [0.491, 4.139, 17.083], [2.616, 8.218, 17.067], [-2.443, 10.181, 17.1], [-4.405, 6.205, 17.12], [-7.181, 9.671, 18.428], [-5.197, 13.689, 18.44], [-2.18, 7.676, 18.343], [-0.169, 11.696, 18.388], [-4.681, 8.698, 18.398], [-2.678, 12.676, 18.347], [0.324, 6.672, 18.352], [-1.68, 2.678, 18.436], [-6.192, 11.663, 19.774], [-4.179, 15.692, 19.791], [-1.175, 9.682, 19.661], [-3.173, 5.687, 19.718], [-3.668, 10.693, 19.726], [-5.692, 6.677, 19.669], [1.321, 8.672, 19.709], [-0.67, 4.68, 19.721], [-3.963, 13.159, 21.002], [-5.929, 9.189, 21.08], [-2.894, 3.193, 21.016], [-0.892, 7.197, 20.909], [1.554, 6.18, 20.962], [-0.423, 2.179, 21.063], [-1.424, 12.182, 20.967], [-3.414, 8.165, 20.978]]}}, {"contact_face": "(0001)", "contact_strains_percent": [6.7, 2.7], "area_angstrom2": 96.1, "formula": "Be48Ga30Te55Ti63", "electron_barrier_eV": 1.54, "hole_barrier_eV": 0.87, "interface_energy_J_per_m2": 0.76, "rough_electron_barriers_at_the_semiconductors_upper_and_lower_faces_from_the_field_in_its_middle_eV": [1.44, 1.64], "k_mesh": [4, 2, 1], "largest_force_eV_per_angstrom": 0.095, "relaxation_settled": true, "thickest_mixed_layer_angstrom": 1.6, "contact_atoms": 93, "contact_atoms_over_3.6_angstrom_from_the_semiconductors": 63, "structure_from_the_learned_potential": {"lattice_angstrom": [[-8.005, 0.0, 0.0], [-4.002, -12.007, 0.0], [-0.94, 0.479, 41.692]], "species": ["Ti", "Ti", "Ti", "Ti", "Ti", "Ga", "Ti", "Ga", "Ti", "Ga", "Ga", "Ti", "Ga", "Ti", "Ti", "Be", "Ti", "Ti", "Ti", "Te", "Ti", "Te", "Te", "Te", "Te", "Te", "Be", "Be", "Be", "Be", "Be", "Te", "Te", "Te", "Te", "Te", "Te", "Be", "Be", "Be", "Be", "Be", "Be", "Te", "Te", "Te", "Te", "Te", "Te", "Be", "Be", "Be", "Be", "Be", "Be", "Te", "Te", "Te", "Te", "Te", "Te", "Be", "Be", "Be", "Be", "Be", "Be", "Te", "Te", "Te", "Te", "Te", "Te", "Be", "Be", "Be", "Be", "Be", "Be", "Te", "Te", "Te", "Te", "Te", "Te", "Be", "Be", "Be", "Be", "Be", "Be", "Te", "Te", "Te", "Te", "Te", "Te", "Be", "Be", "Be", "Be", "Be", "Be", "Te", "Te", "Te", "Te", "Te", "Te", "Be", "Be", "Be", "Be", "Be", "Be", "Te", "Te", "Te", "Te", "Te", "Te", "Ti", "Ti", "Ti", "Ti", "Te", "Ga", "Ti", "Ti", "Ti", "Ga", "Ga", "Ti", "Ga", "Ti", "Ga", "Ti", "Ti", "Ti", "Ti", "Ti", "Ti", "Ti", "Ti", "Ti", "Ti", "Ga", "Ga", "Ga", "Ga", "Ga", "Ti", "Ti", "Ti", "Ti", "Ti", "Ga", "Ga", "Ga", "Ga", "Ga", "Ti", "Ti", "Ti", "Ti", "Ti", "Ti", "Ti", "Ti", "Ti", "Ti", "Ti", "Ti", "Ti", "Ti", "Ti", "Ga", "Ga", "Ga", "Ga", "Ga", "Ti", "Ti", "Ti", "Ti", "Ti", "Ga", "Ga", "Ga", "Ga", "Ga", "Ti", "Ti", "Ti", "Ti", "Ti"], "cartesian_positions_angstrom": [[-9.272, -6.592, -15.485], [-1.3, -1.85, -15.42], [-5.351, -9.004, -15.242], [-5.305, -4.24, -15.252], [-9.363, -11.432, -15.183], [-6.385, -1.868, -14.129], [-3.774, -1.77, -14.045], [-2.666, -4.226, -14.074], [-3.773, -6.68, -14.026], [-6.597, -6.56, -14.064], [-10.787, -9.231, -13.978], [-8.146, -8.869, -13.979], [-6.745, -11.26, -13.976], [-4.111, -11.73, -13.792], [-8.017, -4.105, -13.806], [-8.942, -6.45, -13.182], [-5.19, -4.145, -12.75], [-5.31, -8.706, -12.716], [-9.441, -11.588, -12.614], [-8.002, -1.966, -11.667], [-10.029, -8.023, -11.521], [-4.166, -6.327, -11.307], [-4.013, -1.884, -11.3], [-7.798, -9.759, -11.291], [-3.787, -10.343, -11.179], [-8.207, -5.63, -11.176], [-6.092, -2.02, -10.006], [-1.966, -2.025, -9.9], [-6.159, -6.041, -9.89], [-5.872, -10.006, -9.751], [-9.865, -10.072, -9.67], [-9.995, -7.983, -8.548], [-6.041, -3.998, -8.529], [-2.04, -4.015, -8.574], [-1.963, -0.03, -8.482], [-5.958, -0.105, -8.439], [-6.003, -7.998, -8.44], [-8.093, -3.983, -7.132], [-3.976, -3.964, -7.126], [-8.032, -8.018, -7.066], [-3.967, -7.979, -7.076], [-11.986, -12.016, -7.028], [-3.96, -0.044, -7.027], [-8.013, -5.996, -5.684], [-8.004, -2.013, -5.658], [-3.996, -5.979, -5.684], [-4.0, -2.019, -5.641], [-8.006, -10.02, -5.665], [-3.994, -9.993, -5.67], [-6.004, -10.006, -4.245], [-6.004, -6.004, -4.245], [-10.006, -10.006, -4.245], [-2.001, -6.004, -4.245], [-2.001, -2.001, -4.245], [-6.004, -2.001, -4.245], [-6.004, -8.005, -2.83], [-6.004, -4.002, -2.83], [-10.006, -8.005, -2.83], [-2.001, -4.002, -2.83], [-2.001, 0.0, -2.83], [-6.004, 0.0, -2.83], [-4.002, -12.007, -1.415], [-4.002, -8.005, -1.415], [-8.005, -12.007, -1.415], [-8.005, -8.005, -1.415], [-8.005, -4.002, -1.415], [-4.002, -4.002, -1.415], [-4.002, -10.006, 0.0], [-4.002, -6.004, 0.0], [-8.005, -10.006, 0.0], [-8.005, -6.004, 0.0], [-8.005, -2.001, 0.0], [-4.002, -2.001, 0.0], [-6.004, -2.001, 1.415], [-10.006, -10.006, 1.415], [-2.001, -2.001, 1.415], [-6.004, -10.006, 1.415], [-6.004, -6.004, 1.415], [-2.001, -6.004, 1.415], [-6.004, 0.0, 2.83], [-10.006, -8.005, 2.83], [-2.001, 0.0, 2.83], [-6.004, -8.005, 2.83], [-6.004, -4.002, 2.83], [-2.001, -4.002, 2.83], [-4.002, -4.002, 4.245], [-8.005, -12.007, 4.245], [-8.005, -4.002, 4.245], [-4.002, -12.007, 4.245], [-4.002, -8.005, 4.245], [-8.005, -8.005, 4.245], [-4.011, -2.001, 5.7], [-8.003, -10.018, 5.635], [-8.012, -1.997, 5.665], [-3.994, -10.007, 5.651], [-4.005, -6.002, 5.696], [-8.008, -6.003, 5.646], [-6.009, -10.016, 7.021], [-9.99, -10.025, 7.038], [-9.975, -5.998, 7.083], [-6.044, -6.003, 7.08], [-1.987, -2.018, 7.102], [-6.039, -1.965, 7.105], [-9.942, -8.045, 8.447], [-6.037, -8.052, 8.457], [-5.957, -11.977, 8.474], [-6.111, -3.989, 8.498], [-1.99, -4.022, 8.556], [-10.0, -11.951, 8.543], [-3.956, -7.984, 9.738], [-4.091, -4.029, 9.815], [-3.916, -0.044, 9.886], [-8.011, -8.129, 9.958], [-4.026, -11.856, 9.975], [-8.024, -3.964, 10.064], [-4.234, -6.085, 11.139], [-4.04, -2.071, 11.214], [-4.044, -9.727, 11.436], [-8.156, -6.193, 11.447], [-8.045, -1.763, 11.456], [-7.916, -10.155, 11.497], [-6.111, -8.073, 12.698], [-10.141, -11.036, 13.059], [-2.237, -1.416, 13.113], [-2.381, -6.204, 13.146], [-6.24, -3.981, 13.245], [-9.04, -8.468, 14.316], [-3.708, -8.821, 14.278], [-7.635, -6.144, 14.338], [-7.443, -1.597, 14.34], [-9.267, -3.802, 14.391], [-4.798, -11.3, 14.35], [-7.428, -10.709, 14.319], [-4.739, -0.976, 14.417], [-3.843, -3.64, 14.454], [-4.828, -6.387, 14.478], [-6.304, -8.5, 15.554], [-10.25, -10.922, 15.595], [-2.242, -1.38, 15.67], [-2.316, -6.138, 15.69], [-6.309, -3.777, 15.954], [-4.949, -1.393, 17.058], [-4.935, -10.9, 17.014], [-8.902, -8.573, 17.024], [-4.995, -6.156, 17.111], [-8.938, -3.748, 17.086], [-7.637, -1.325, 17.004], [-7.622, -10.978, 16.982], [-3.617, -8.532, 16.974], [-7.673, -6.163, 17.016], [-3.63, -3.766, 17.071], [-6.28, -3.747, 18.467], [-2.269, -1.328, 18.351], [-10.276, -10.949, 18.335], [-6.281, -8.556, 18.378], [-2.287, -6.168, 18.346], [-4.914, -1.34, 19.713], [-4.924, -10.937, 19.701], [-8.927, -8.564, 19.693], [-4.918, -6.15, 19.739], [-8.912, -3.743, 19.738], [-7.617, -1.318, 19.683], [-7.619, -10.949, 19.666], [-3.621, -8.551, 19.66], [-7.618, -6.175, 19.68], [-3.584, -3.742, 19.706], [-6.276, -3.744, 21.021], [-2.264, -1.332, 21.04], [-10.283, -10.947, 21.028], [-6.275, -8.565, 21.037], [-2.269, -6.156, 21.039], [-4.944, -1.34, 22.384], [-4.931, -10.944, 22.417], [-8.931, -8.566, 22.379], [-4.947, -6.154, 22.389], [-8.929, -3.737, 22.411], [-7.627, -1.332, 22.348], [-7.63, -10.958, 22.363], [-3.622, -8.552, 22.356], [-7.628, -6.156, 22.328], [-3.626, -3.744, 22.343], [-6.263, -3.741, 23.715], [-2.264, -1.335, 23.701], [-10.283, -10.936, 23.725], [-6.262, -8.572, 23.745], [-2.257, -6.146, 23.643], [-4.937, -1.354, 25.027], [-4.927, -10.922, 25.141], [-8.9, -8.55, 25.047], [-4.895, -6.133, 25.025], [-8.88, -3.747, 25.099], [-7.653, -1.325, 24.988], [-7.622, -10.985, 25.038], [-3.579, -8.519, 25.03], [-7.585, -6.15, 24.943], [-3.568, -3.725, 24.962]]}, "structure_relaxed_in_r2scan": {"lattice_angstrom": [[-8.005, 0.0, 0.0], [-4.002, -12.007, 0.0], [-0.949, 0.481, 41.701]], "species": ["Ti", "Ti", "Ti", "Ti", "Ti", "Ga", "Ti", "Ga", "Ti", "Ga", "Ga", "Ti", "Ga", "Ti", "Ti", "Be", "Ti", "Ti", "Ti", "Te", "Ti", "Te", "Te", "Te", "Te", "Te", "Be", "Be", "Be", "Be", "Be", "Te", "Te", "Te", "Te", "Te", "Te", "Be", "Be", "Be", "Be", "Be", "Be", "Te", "Te", "Te", "Te", "Te", "Te", "Be", "Be", "Be", "Be", "Be", "Be", "Te", "Te", "Te", "Te", "Te", "Te", "Be", "Be", "Be", "Be", "Be", "Be", "Te", "Te", "Te", "Te", "Te", "Te", "Be", "Be", "Be", "Be", "Be", "Be", "Te", "Te", "Te", "Te", "Te", "Te", "Be", "Be", "Be", "Be", "Be", "Be", "Te", "Te", "Te", "Te", "Te", "Te", "Be", "Be", "Be", "Be", "Be", "Be", "Te", "Te", "Te", "Te", "Te", "Te", "Be", "Be", "Be", "Be", "Be", "Be", "Te", "Te", "Te", "Te", "Te", "Te", "Ti", "Ti", "Ti", "Ti", "Te", "Ga", "Ti", "Ti", "Ti", "Ga", "Ga", "Ti", "Ga", "Ti", "Ga", "Ti", "Ti", "Ti", "Ti", "Ti", "Ti", "Ti", "Ti", "Ti", "Ti", "Ga", "Ga", "Ga", "Ga", "Ga", "Ti", "Ti", "Ti", "Ti", "Ti", "Ga", "Ga", "Ga", "Ga", "Ga", "Ti", "Ti", "Ti", "Ti", "Ti", "Ti", "Ti", "Ti", "Ti", "Ti", "Ti", "Ti", "Ti", "Ti", "Ti", "Ga", "Ga", "Ga", "Ga", "Ga", "Ti", "Ti", "Ti", "Ti", "Ti", "Ga", "Ga", "Ga", "Ga", "Ga", "Ti", "Ti", "Ti", "Ti", "Ti"], "cartesian_positions_angstrom": [[-9.28, -6.57, -15.452], [-1.345, -1.854, -15.398], [-5.33, -9.057, -15.255], [-5.358, -4.282, -15.263], [-9.371, -11.431, -15.222], [-6.423, -1.877, -14.118], [-3.814, -1.805, -14.061], [-2.704, -4.219, -14.088], [-3.825, -6.649, -14.029], [-6.584, -6.642, -14.084], [-10.776, -9.178, -13.979], [-8.115, -8.94, -13.954], [-6.73, -11.326, -13.991], [-4.096, -11.647, -13.85], [-8.028, -4.208, -13.813], [-8.819, -6.575, -13.158], [-5.153, -4.157, -12.798], [-5.309, -8.768, -12.756], [-9.288, -11.587, -12.723], [-8.003, -1.988, -11.683], [-10.018, -8.036, -11.557], [-4.168, -6.36, -11.318], [-4.047, -1.896, -11.3], [-7.797, -9.733, -11.262], [-3.76, -10.381, -11.213], [-8.217, -5.591, -11.167], [-6.114, -2.03, -10.003], [-1.998, -2.019, -9.923], [-6.153, -6.023, -9.883], [-5.846, -9.988, -9.759], [-9.872, -10.055, -9.655], [-10.006, -7.968, -8.537], [-6.046, -3.992, -8.515], [-2.051, -3.988, -8.545], [-1.958, -0.021, -8.492], [-5.959, -0.097, -8.44], [-6.001, -7.985, -8.43], [-8.096, -3.976, -7.123], [-3.987, -3.953, -7.114], [-8.038, -8.023, -7.069], [-3.972, -7.976, -7.069], [-11.985, -12.011, -7.037], [-3.959, -0.041, -7.036], [-8.018, -5.995, -5.68], [-8.003, -2.007, -5.65], [-3.996, -5.973, -5.673], [-4.002, -2.011, -5.632], [-8.005, -10.02, -5.662], [-3.997, -9.993, -5.663], [-6.004, -10.006, -4.245], [-6.004, -6.004, -4.245], [-10.006, -10.006, -4.245], [-2.001, -6.004, -4.245], [-2.001, -2.001, -4.245], [-6.004, -2.001, -4.245], [-6.004, -8.005, -2.83], [-6.004, -4.002, -2.83], [-10.006, -8.005, -2.83], [-2.001, -4.002, -2.83], [-2.001, 0.0, -2.83], [-6.004, 0.0, -2.83], [-4.002, -12.007, -1.415], [-4.002, -8.005, -1.415], [-8.005, -12.007, -1.415], [-8.005, -8.005, -1.415], [-8.005, -4.002, -1.415], [-4.002, -4.002, -1.415], [-4.002, -10.006, 0.0], [-4.002, -6.004, 0.0], [-8.005, -10.006, 0.0], [-8.005, -6.004, 0.0], [-8.005, -2.001, 0.0], [-4.002, -2.001, 0.0], [-6.004, -2.001, 1.415], [-10.006, -10.006, 1.415], [-2.001, -2.001, 1.415], [-6.004, -10.006, 1.415], [-6.004, -6.004, 1.415], [-2.001, -6.004, 1.415], [-6.004, 0.0, 2.83], [-10.006, -8.005, 2.83], [-2.001, 0.0, 2.83], [-6.004, -8.005, 2.83], [-6.004, -4.002, 2.83], [-2.001, -4.002, 2.83], [-4.002, -4.002, 4.245], [-8.005, -12.007, 4.245], [-8.005, -4.002, 4.245], [-4.002, -12.007, 4.245], [-4.002, -8.005, 4.245], [-8.005, -8.005, 4.245], [-4.009, -2.0, 5.696], [-8.007, -10.02, 5.636], [-8.008, -1.996, 5.663], [-4.002, -10.013, 5.656], [-4.001, -6.004, 5.69], [-7.999, -6.003, 5.642], [-6.02, -10.029, 7.044], [-9.992, -10.04, 7.052], [-9.965, -6.003, 7.078], [-6.035, -6.006, 7.086], [-1.984, -2.017, 7.1], [-6.035, -1.972, 7.11], [-9.952, -8.046, 8.437], [-6.043, -8.053, 8.467], [-5.987, -11.999, 8.492], [-6.072, -3.99, 8.498], [-1.958, -4.026, 8.537], [-10.01, -11.965, 8.561], [-3.955, -7.992, 9.746], [-4.038, -4.037, 9.805], [-3.941, -0.075, 9.935], [-8.041, -8.136, 9.955], [-4.052, -11.86, 9.98], [-7.99, -3.972, 10.058], [-4.206, -6.073, 11.116], [-3.994, -2.123, 11.256], [-4.059, -9.747, 11.402], [-8.159, -6.187, 11.42], [-7.976, -1.782, 11.432], [-7.937, -10.15, 11.491], [-6.099, -8.005, 12.595], [-10.179, -10.948, 13.112], [-2.164, -1.39, 13.116], [-2.364, -6.249, 13.143], [-6.24, -4.039, 13.241], [-9.126, -8.457, 14.312], [-3.79, -8.79, 14.268], [-7.657, -6.184, 14.339], [-7.392, -1.581, 14.285], [-9.262, -3.817, 14.339], [-4.76, -11.326, 14.376], [-7.386, -10.63, 14.29], [-4.707, -0.869, 14.405], [-3.841, -3.522, 14.406], [-4.86, -6.364, 14.456], [-6.299, -8.493, 15.656], [-10.238, -10.845, 15.594], [-2.231, -1.401, 15.631], [-2.332, -6.107, 15.685], [-6.314, -3.778, 15.919], [-4.919, -1.396, 17.025], [-4.917, -10.881, 17.023], [-8.906, -8.559, 17.035], [-5.006, -6.148, 17.101], [-8.934, -3.734, 17.058], [-7.614, -1.323, 16.984], [-7.608, -10.955, 16.972], [-3.623, -8.51, 16.975], [-7.675, -6.15, 17.016], [-3.64, -3.771, 17.042], [-6.268, -3.734, 18.423], [-2.271, -1.352, 18.364], [-10.266, -10.924, 18.333], [-6.288, -8.524, 18.37], [-2.289, -6.136, 18.344], [-4.915, -1.318, 19.689], [-4.923, -10.954, 19.702], [-8.936, -8.546, 19.7], [-4.915, -6.152, 19.728], [-8.932, -3.743, 19.722], [-7.615, -1.337, 19.671], [-7.618, -10.93, 19.659], [-3.634, -8.569, 19.66], [-7.618, -6.158, 19.678], [-3.623, -3.724, 19.692], [-6.282, -3.731, 21.073], [-2.268, -1.316, 20.98], [-10.281, -10.933, 21.03], [-6.27, -8.556, 21.062], [-2.263, -6.151, 20.994], [-4.926, -1.33, 22.364], [-4.932, -10.94, 22.41], [-8.937, -8.551, 22.386], [-4.924, -6.152, 22.372], [-8.93, -3.738, 22.395], [-7.623, -1.333, 22.349], [-7.637, -10.938, 22.358], [-3.621, -8.548, 22.356], [-7.622, -6.15, 22.326], [-3.632, -3.741, 22.346], [-6.284, -3.748, 23.69], [-2.288, -1.325, 23.707], [-10.289, -10.935, 23.726], [-6.258, -8.572, 23.737], [-2.259, -6.143, 23.668], [-4.971, -1.353, 25.015], [-4.938, -10.922, 25.119], [-8.893, -8.543, 25.06], [-4.901, -6.141, 25.016], [-8.917, -3.757, 25.1], [-7.709, -1.326, 25.007], [-7.616, -10.996, 25.027], [-3.573, -8.526, 25.037], [-7.608, -6.13, 24.943], [-3.588, -3.72, 24.97]]}}], "notes_on_the_results": {"notes": ["in cells 1, 2 and 3 the two interfaces together are rich in the semiconductor's anions, as the search could choose among a face's endings and add atoms; a real contact with fewer to draw on could have another barrier", "in 2 of its 3 cells the two crystals have mixed, so the interface isn't abrupt: the barrier there is that of the mixed layer found, and not of the contact's own crystal and face, and the interface energy includes the heat of that reaction, as far as this thin cell and short search let it go", "the search could add or remove atoms at the chemical potentials given, as if from a reservoir, and the interface energy includes what that gained; had the two crystals been their only source, with pure elements left over, the same cells would give 1.31 J/m², or less if those elements reacted in turn"]}, "run_times": ["structure search with the learned potential PET-MAD, 4 runs (164 to 196 atoms): 825 to 1,215 s each on 16 vCPUs (AMD EPYC).", "r²SCAN relaxation in our DFT code, 2 runs (179 to 180 atoms): 516 to 887 s each on 16 vCPUs (AMD EPYC, Intel Xeon).", "r²SCAN single point in our DFT code (180 atoms): 1,130 s on 60 vCPUs (Intel Xeon).", "r²SCAN single point in our DFT code, 2 runs (179 to 196 atoms): 130 to 212 s each on 60 vCPUs (AMD EPYC).", "r²SCAN relaxation in our DFT code (196 atoms): 192 s on 60 vCPUs (AMD EPYC)."]}